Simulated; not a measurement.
{"reaction": "GeH3(OEt) → GeH3 + OEt", "what": "Loss of OEt from ethoxygermane as a radical, in the gas", "ligands": {"OEt": "ethoxo"}, "about": "Each species is calculated as one uncharged molecule in vacuum, in its lowest form found, whatever its form in a real solid, liquid or vapour. Molecules are chosen to fill series, and some have never been made.", "series": ["Loss of OEt from MH3(OEt) as a radical, in the gas", "Loss of X from GeH3X as a radical, in the gas", "Loss of OEt from Ge(OEt)Z3 as a radical, in the gas"], "method": {"program": "The DFT code, in Gaussian basis sets, with all electrons and scalar relativity (X2C).", "structures": "Shapes, conformers and spins were searched with the learned potential OrbMol-v2. The lowest few of each spin were then relaxed in PBE0-D3(BJ), which also gave the harmonic vibrations. That used x2c-TZVPPall on C and H, and the energies' basis on other atoms.", "energies": "Single points on those structures, each with a search for lower electronic states, in x2c-TZVPPall (quadruple zeta from K on) with added diffuse functions, and with no counterpoise correction. Open shells are unrestricted, and so is a singlet where that lowers it. Each species has the spin that is lowest in ωB97M-V, which is the main method. ωB97M(2) is a double hybrid.", "CCSD(T)": "On restricted Hartree–Fock orbitals, in x2c-TZVPPall, plus MP2's change on going to x2c-QZVPPall with added diffuse functions. Hf to Hg instead have cc-pwCVTZ-PP and cc-pwCVQZ-PP, with core potentials. The valence is correlated, with any shells just under it, and the rest is frozen. It isn't extrapolated to a complete basis.", "thermal_terms": "An ideal gas at 1 bar, of rigid rotors with PBE0-D3(BJ)'s unscaled harmonic vibrations. The entropy of modes under about 100 cm⁻¹ is damped by Grimme's formula. Only one conformer counts, so entropies and free energies of floppy molecules are rough. All the methods share these terms, and the spin–orbit shift.", "charges_and_bond_orders": "Intrinsic charges and spin populations come from the DFT code's own form of intrinsic atomic orbitals, and bond orders are Wiberg–Mayer indices in similar orbitals.", "spin_orbit_coupling": "Only degenerate radicals' first-order lowering is counted, from their PBE0 orbitals, or for a free atom from the DFT code's built-in PBE atom."}, "check_against_measurements": "This reaction counts as unchecked, as the check had too few cases like it. On 36 measured main-group bond enthalpies (nearly all to H, halogens or alkyls, and none of them to Ga or In), ωB97M-V is off by a mean of 10 kJ/mol (3.1%), and passes the marks that were set beforehand.", "check_of_the_search": "Of 139 random reactions that were searched again, with 2.5 times the effort and other random starts, 0 of 263 species and 2 of 32 saddles came out over 4 kJ/mol lower. The largest fall in a barrier was 41 kJ/mol (13%). The reaction enthalpies moved by a mean of 0.1 kJ/mol (0.04%). That leaves out 1 whose repeat hadn't ended.", "products_less_reactants": {"enthalpy_at_298_K_kJ_per_mol": {"ωB97M-V": 354.6, "PBE0-D3(BJ)": 341.4, "r²SCAN-D4": 335.2, "ωB97M(2)": 368.6, "CCSD(T)": 370.0}, "agreement": "The 5 values agree on its sign. They span 35 kJ/mol, or 10% of ωB97M-V's.", "its_parts_kJ_per_mol": {"ωB97M-V electronic energy": 373.4, "spin–orbit shift": 0.0, "PBE0-D3(BJ) zero-point energy": -23.7, "heating to 298 K": 4.9}, "PBE0-D3(BJ)_entropy_at_298_K_J_per_mol_K": 174, "ωB97M-V_Gibbs_energy_at_1_bar_kJ_per_mol": {"298 K": 303, "500 K": 267, "700 K": 230}, "D3(BJ)_dispersion's_part_of_PBE0's_value_kJ_per_mol": 6.3}, "the_broken_bond_in_PBE0-D3(BJ)": {"ligand": "OEt", "distances_Å": {"Ge–O": 1.775}, "bond_order": 0.79, "relaxed_force_constant_N_per_m": 383, "ligand's_intrinsic_charge_e": -0.44, "ligand's_Bader_charge_e": -0.64, "electronic_energy_to_part_the_unrelaxed_fragments_kJ_per_mol": 370, "their_relaxation_afterwards_kJ_per_mol": {"the rest": 0, "the ligand": -10}}, "ceilings_on_the_rate": {"method": "A rough ceiling, as no path was searched: the equilibrium constant, times the rate at which the two products would rejoin if every collision of hard spheres 5 Å across did so, and at most kT/h. A barrier to rejoining, a change of spin or the need to line up makes the real rate lower, perhaps by powers of ten. It's the forward rate alone, in the high-pressure limit, so a small molecule at a reactor's pressure can be far slower, and a surface far faster. The rates aren't checked against measurements, and an error of 10 kJ/mol changes one 8-fold at 300 °C. The methods share their entropies, whose error can be tenfold too, and isn't in the spread.", "200 °C": {"log10_of_the_rate_per_s": {"ωB97M-V": -20.1, "PBE0-D3(BJ)": -18.7, "r²SCAN-D4": -18.0, "ωB97M(2)": -21.7, "CCSD(T)": -21.8}, "spread_across_methods_in_powers_of_ten": 3.8, "in_ωB97M-V": {"set_by": "the products' parting", "ΔH_kJ_per_mol": 355, "log10_of_the_prefactor_of_exp(−ΔH/RT)_per_s": 19.1}}, "300 °C": {"log10_of_the_rate_per_s": {"ωB97M-V": -13.3, "PBE0-D3(BJ)": -12.1, "r²SCAN-D4": -11.5, "ωB97M(2)": -14.5, "CCSD(T)": -14.7}, "spread_across_methods_in_powers_of_ten": 3.2, "in_ωB97M-V": {"set_by": "the products' parting", "ΔH_kJ_per_mol": 354, "log10_of_the_prefactor_of_exp(−ΔH/RT)_per_s": 19.0}}, "400 °C": {"log10_of_the_rate_per_s": {"ωB97M-V": -8.5, "PBE0-D3(BJ)": -7.5, "r²SCAN-D4": -7.0, "ωB97M(2)": -9.6, "CCSD(T)": -9.7}, "spread_across_methods_in_powers_of_ten": 2.7, "in_ωB97M-V": {"set_by": "the products' parting", "ΔH_kJ_per_mol": 354, "log10_of_the_prefactor_of_exp(−ΔH/RT)_per_s": 19.0}}}, "species": [{"species": "GeH3(OEt)", "name": "ethoxygermane", "formula": "C2H8GeO", "spin": "singlet", "starts_relaxed": {"by the learned potential": 24, "by DFT, until clearly higher": 3}, "in_PBE0-D3(BJ)": {"bonds_to_the_centre": [{"ligand": "H", "count": 1, "distances_Å": {"Ge–H": 1.522}, "bond_order": 0.96, "relaxed_force_constant_N_per_m": 278, "ligand's_intrinsic_charge_e": -0.08}, {"ligand": "H", "count": 2, "distances_Å": {"Ge–H": 1.533}, "bond_order": 0.93, "relaxed_force_constant_N_per_m": 263, "ligand's_intrinsic_charge_e": -0.12}, {"ligand": "OEt", "count": 1, "distances_Å": {"Ge–O": 1.775}, "bond_order": 0.79, "relaxed_force_constant_N_per_m": 383, "ligand's_intrinsic_charge_e": -0.44}], "angles_degrees": {"H–Ge–H": [110, 112], "H–Ge–O": [105, 109]}, "centre's_charge_e": {"intrinsic": 0.75, "Bader": 1.68}, "dipole_moment_D": 1.07, "highest_filled_level_eV": -7.69, "orbital_gap_eV": 7.48, "zero_point_energy_kJ_per_mol": 245.4, "entropy_at_298_K_J_per_mol_K": 335, "strongest_harmonic_infrared_bands_[cm⁻¹,km/mol]": [[626, 80], [847, 193], [1144, 117], [2128, 222], [2188, 101]], "atoms_Å": "Ge 0.000 0.000 0.000; H -1.311 -0.507 -0.583; H 0.305 -0.622 1.368; H 1.180 -0.226 -0.953; C 0.398 3.931 0.895; C 0.819 2.488 0.773; O -0.243 1.746 0.211; H 0.154 4.341 -0.086; H -0.485 4.017 1.531; H 1.201 4.529 1.332; H 1.717 2.411 0.143; H 1.085 2.090 1.763"}}, {"species": "GeH3", "name": "germanium trihydride", "formula": "H3Ge", "spin": "doublet", "⟨S²⟩_in_ωB97M-V": 0.751, "starts_relaxed": {"by the learned potential": 16, "by DFT, until clearly higher": 3}, "in_PBE0-D3(BJ)": {"bonds_to_the_centre": [{"ligand": "H", "count": 3, "distances_Å": {"Ge–H": 1.531}, "bond_order": 0.98, "relaxed_force_constant_N_per_m": 261, "ligand's_intrinsic_charge_e": -0.07}], "angles_degrees": {"H–Ge–H": [111]}, "centre's_charge_e": {"intrinsic": 0.21, "Bader": 0.98}, "centre's_intrinsic_spin_population": 0.97, "dipole_moment_D": 0.02, "highest_filled_level_eV": -6.28, "orbital_gap_eV": 3.5, "zero_point_energy_kJ_per_mol": 52.6, "entropy_at_298_K_J_per_mol_K": 230, "strongest_harmonic_infrared_bands_[cm⁻¹,km/mol]": [[697, 41], [858, 100], [2096, 14], [2142, 283]], "atoms_Å": "Ge 0.000 0.000 0.000; H -1.111 -0.764 -0.724; H 1.319 -0.076 -0.774; H -0.406 1.453 0.260"}}, {"species": "OEt", "name": "ethoxyl radical", "formula": "C2H5O", "smiles": "CC[O]", "spin": "doublet", "⟨S²⟩_in_ωB97M-V": 0.754}], "run_times": ["search over shapes, conformers and spins, with the learned potential OrbMol-v2, 3 runs (4 to 12 atoms): 13 to 49 s each on 4 vCPUs (AMD EPYC, Intel Xeon).", "PBE0-D3(BJ) relaxations and vibrations, in the DFT code, 3 runs (4 to 12 atoms): 29 to 188 s each on 4 vCPUs (AMD EPYC).", "single points in four functionals, with PBE0's charges and bond orders, in the DFT code, 3 runs (4 to 12 atoms): 13 to 103 s each on 4 vCPUs (AMD EPYC).", "CCSD(T) in a triple-zeta basis, and MP2 in a quadruple-zeta one, in the DFT code (12 atoms): 35 s on 16 vCPUs (AMD EPYC).", "CCSD(T) in a triple-zeta basis, and MP2 in a quadruple-zeta one, in the DFT code (4 atoms): 5 s on 4 vCPUs (AMD EPYC).", "CCSD(T) in a triple-zeta basis, and MP2 in a quadruple-zeta one, in the DFT code (8 atoms): 27 s on 8 vCPUs (AMD EPYC).", "PBE0-D3(BJ) single points of the two unrelaxed fragments, in the DFT code (8 atoms): 11 s on 4 vCPUs (AMD EPYC)."]}